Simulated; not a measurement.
{"formula": "LiHo3Ge2O8F2", "space_group": "C2/c", "property": "point defect", "of": {"defect": "S on F's site"}, "method": {"name": "r²SCAN supercell at one k-point, searched from several starting structures in PBEsol, relaxed in VASP, given its energies by single points in our DFT code, corrected for its size, and set against HSE06's band edges", "program": "VASP 6.6.1 for the supercells' structures, with our DFT code for their energies, our DFT code for the band edges and the permittivity, and pydefect 0.10.1 for the correction", "known_error": "Twenty-four acceptors' levels were 0.26 eV from measured ones on average, and mostly too deep; formation energies were 0.5 eV off for Schottky and Frenkel pairs, nearly all in halides, and a like calculation of neutral oxygen vacancies was 0.8 eV off. All those tests but the oxygen vacancies' had VASP's energies for the supercells, and not our DFT code's. The cells weren't relaxed again in our DFT code, which would usually change the energies only slightly. A capture's relaxation and emission peak are more sensitive to that."}, "notes": ["Charges from +3 to −1 were calculated, in a supercell of 96 atoms whose images lie 11.6 Å apart. There, at one mean-value k-point, away from Γ, VASP relaxed 17 defect structures with PBEsol, and then, with r²SCAN, the best at each charge that the defect held. A relaxation stops, often at its first step in the second functional, once it is predicted to gain under 4 meV more in the first or 8 meV in the second, and that gain is counted. One that runs out of steps may have up to 50 meV left. The size correction (after Kumagai and Oba) uses a static permittivity of 11.4 to 16.5 by axis.", "Aligned by the mean electrostatic potential, HSE06's valence-band top lies 0.78 eV below r²SCAN's, and its conduction-band bottom 0.32 eV above r²SCAN's, whose gap is 5.08 eV with the supercell's settings. The 4f electrons of Ho are held in the core, so any band edge, level or trapping that they would bring is left out. Unless it is said below, a deep level stays put while those edges move, so its depth changes by that edge's shift.", "The remaining notes are on the crystal's structure and ground state.", "Ho is calculated as trivalent, with its 4f electrons held in the core, so their moment and levels are left out. Its PAW file is pslibrary's, regenerated with an added f projector that was set by agreement with VASP.", "The gap in r²SCAN is usually too narrow, but the 4f levels that are left out, above all Pr's and Tb's, can really lie inside a wide gap, and make the real one narrower still."], "values": {"host_band_gap_eV": 6.18, "stable_charges": [3, 1, 0, -1], "further_charges_may_be_stable": true, "transition_levels": [{"charges": "+3/+1", "above_valence_band_eV": 2.4, "below_conduction_band_eV": 3.78}, {"charges": "+1/0", "above_valence_band_eV": 2.42, "below_conduction_band_eV": 3.75}, {"charges": "0/-1", "above_valence_band_eV": 2.62, "below_conduction_band_eV": 3.56}], "formation_energy_with_fermi_level_at_valence_band_top_eV": {"+3": null, "+2": -1.9, "+1": null, "0": 2.61, "-1": 5.23}, "formation_energy_with_fermi_level_in_mid_gap_eV": 2.14, "growth_for_these_energies": {"favours_the_defect": "most", "chemical_potentials_from_elements_at_0_K_eV": {"S": -0.07, "F": -3.92}, "in_equilibrium_with": ["the phases into which the crystal would decompose, in its place", "solid LiF from the Materials Project", "solid HoOF from the Materials Project", "solid Ho₂Ge₂O₇ from the Materials Project", "solid Li₂GeS₃ (structure by analogy)", "solid Ho₂O₂S from the Materials Project", "solid Li₂SO₄ from the Materials Project"]}, "unpaired_electrons": {"+3": null, "+1": null, "0": 1, "-1": 0}, "capture_of_a_carrier": {"charge_before": 0, "captures": "electron", "zero_phonon_line_eV": 3.56, "relaxation_energy_eV": 1.22, "mean_phonon_energy_meV": 52, "huang_rhys_factor": null, "classical_barrier_to_nonradiative_capture_eV": null, "emission_peak_if_radiative_eV": 2.34, "emission_width_at_300_K_eV": 0.68}}, "structure": {"cell": {"a": 17.533, "b": 5.04, "c": 11.574, "beta": 130.71}, "sites": [["Li", "4c", 0.25, 0.25, 0], ["Ho", "4e", 0, 0.7104, 0.25], ["Ho", "8f", 0.1212, 0.2939, 0.1496], ["Ge", "8f", 0.1455, 0.2645, 0.4901], ["O", "8f", 0.0329, 0.4229, 0.4283], ["O", "8f", 0.1321, 0.0796, 0.9756], ["O", "8f", 0.1556, 0.4313, 0.3665], ["O", "8f", 0.2285, 0.4055, 0.6712], ["F", "8f", 0.0701, 0.0929, 0.6676]], "relaxed_in": "r²SCAN", "starting_structure": "a measured one from the Crystallography Open Database"}, "ground_state": {"method": "r²SCAN", "program": "our DFT code", "energy_above_hull_meV_per_atom": 7, "magnetic_order_without_4f_moments": "none"}, "notes_on_the_results": {"notes": ["The formation energies and levels are from single points in our DFT code with r²SCAN, at the same k-point, on the structures that VASP relaxed: the perfect cell's and the defect's at charges of +3, +2, +1, 0 and −1. The elements' energies are our DFT code's too, as the chemical potentials are. The structures, the spins, the orbitals that decide which states count and the relaxation that follows a capture are VASP's. So are r²SCAN's own gap and band edges above, and the energy by which the perfect crystal traps a carrier, which therefore compares only roughly with the energies here. Our DFT code holds the 4f electrons of Ho in the core too, with an f projector that was set by agreement with VASP.", "The level (+3/+1) takes more than one electron at once (negative U), and there the charge +2 lies 0.31 eV higher.", "At a charge of −1, it has 3 Ho at 2.52 to 2.85 Å, 1 Li at 2.63 Å, 4 O at 2.82 to 3.05 Å and 1 Ge at 2.89 Å, where F had 2 Ho at 2.22 Å and 4 O at 2.80 to 3.17 Å, and lies 0.4 Å off the site. At a charge of 0, with one unpaired electron and 62% of the atoms' spin on one S, it has 7 O at 2.59 to 3.16 Å, 3 Ho at 2.60 to 2.87 Å, 1 Li at 2.87 Å and 1 Ge at 2.90 Å, where F had 2 Ho at 2.22 Å and 5 O at 2.80 to 3.17 Å, and lies 0.6 Å off the site. At a charge of +1, it has 1 O at 1.72 Å, where F had 2 Ho at 2.22 Å (of which 2 Ho are now 2.62 to 2.75 Å away), and lies 0.9 Å off the site, and 2 O atoms have moved 0.7 Å towards the defect's site. At a charge of +3, it has 2 O at 1.62 to 1.68 Å, where F had 2 Ho at 2.22 Å (of which 2 Ho are now 2.81 to 3.32 Å away), and lies 1.7 Å off the site.", "These energies put the crystal 7 meV per atom above its competing phases of other formulas, which is within the functional's error, so it is taken as level with them, which narrows the chemical potentials' range or fixes them.", "At a charge of 0 the defect can capture an electron from the conduction-band bottom, which frees 3.56 eV. The atoms then move, by 3.3 amu^½ Å in mass-weighted distance, and give 1.22 eV to phonons, so the emission peaks at 2.34 eV. Of that relaxation, 0.42 eV is the correction for the cell's size, mostly for the ions' polarisation beyond it. The motion and its forces are only those within the cell. By the forces that set off that motion, the phonons' mean energy is 52 meV. That makes the band 0.59 eV wide at half its height in the cold, and 0.68 eV at 300 K. The classical barrier to capture and the Huang–Rhys factor are too sensitive to the small forces that were left on the initial structure to be given. Any error in HSE06's gap passes into these energies. Stiff modes rule the phonons' mean energy, so a Huang–Rhys factor made from it would be a lower bound. The electron is taken from its band's edge, though by this method it first traps itself in this crystal, by 0.81 eV, which would lower the zero-phonon line by as much. In our tests in GaN, this method's emission peaks were 0.15 to 0.9 eV too low.", "F₂ and O₂ are taken as no richer than at 1000 K and 1 bar, and all else is at 0 K. With the Fermi level near enough to the valence-band top, or less than 0.95 eV below the conduction-band bottom, its energy is below zero, so it would form until it had pushed the Fermi level back.", "The charge 0 is stable by only 0.10 eV, which is within this method's error, so it may not be stable at all. No charge more positive than +3 was calculated, though it may reach one, so a level may be missing, and the formation energy too high. Only the nearest neighbours are listed, so longer bonds may be left out. HSE06 often makes so wide a gap too narrow, by a few tenths of an eV or, in the widest, by over 2 eV, so levels may lie further from one edge or both than is given, and one just inside the true gap may be missed. The edges' error also passes into the formation energies of charged states, and of those with a shallow or localised carrier.", "With two or more holes, this defect may have a lower structure than the search found, since the atoms around it can then bond or move in more ways than were tried. So the values that this is likeliest to change aren't given, and the others are for the structures that were found."]}, "run_times": {"this_property": ["Our DFT code, r²SCAN single point (32 atoms, 24 k-points): 35 s on 4 vCPUs (Intel Xeon).", "Our DFT code, HSE06 single point (32 atoms, 24 k-points): 2.0 min on 16 vCPUs (AMD EPYC).", "Our DFT code, r²SCAN single point with band energies (32 atoms, 72 k-points, bands at 4 k-points): 17 s on 16 vCPUs (Intel Xeon).", "Our DFT code, r²SCAN DFPT Γ-point phonons, permittivity and Born charges with their ground state (32 atoms, 24 k-points, 24-point k-mesh for the field's response in a reduced basis): 26 min on 16 vCPUs (Intel Xeon).", "pydefect, finite-size charge corrections, 20 runs: 2 to 3 s each on 4 vCPUs, summing to 45 s.", "Our DFT code, r²SCAN single point, 6 runs (96 atoms, 1 k-point): from 7 s to 68 s (spin-polarised) on 16 vCPUs (Intel Xeon), summing to 3.5 min.", "Its runs, timed or not, include those on the perfect crystal, and any on an element, but not those behind its hull of competing phases."]}}